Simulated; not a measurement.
{"formula": "Mo3Ga8", "space_group": "C2/m", "property": "orbital make-up of the electronic states", "method": {"name": "r²SCAN, with Löwdin's projections of the states", "program": "our DFT code", "known_error": "In our tests on 61 crystals, our DFT code and VASP agreed within 0.05 eV on a centre and 1 point on a share nine times in ten, but another choice of orbitals often changes a share by 10 to 60% of itself, and typically moves a centre by 0.1 eV, or by 0.3 for an early metal's d and 0.7 for a metal's p."}, "notes": ["Our DFT code projects the states on free atoms' orbitals, made orthogonal by Löwdin's method, and our own script averages over energy, so counts and shares are approximate.", "A shell's centre is the mean energy of the middle 80% of its filled states, over all its element's atoms, and its marks are the means around their 10% and 90% points. Its count includes its share of the bonds, so a formally empty shell has one too.", "Energies are from the Fermi level, and states are counted down to −17 eV. A shell may have gaps between its marks, so its centre is a mean and needn't be a level. Weight in a distant band can pull a mark far out, and the centre too.", "Densities of states are of both spins, and are converged to about 5%, except beside narrow peaks and in dips. Those at the Fermi level are averaged over about 0.1 eV, so beside a steep edge they take in its tail.", "The rest of the states lies in shells that aren't named, such as most elements' outer s, or in no orbital, as between the atoms. Most metals' empty p shells aren't projected on, so their neighbours' counts and shares take in part of that weight."], "values": {"filled_shells": {"Mo 4d": {"electrons_per_atom": 5.6, "centre_eV": -2.17, "lower_mark_eV": -5.7, "upper_mark_eV": -0.5}, "Ga 4s": {"electrons_per_atom": 1.0, "centre_eV": -6.76, "lower_mark_eV": -10.6, "upper_mark_eV": -2.4}, "Ga 4p": {"electrons_per_atom": 2.0, "centre_eV": -4.23, "lower_mark_eV": -9.2, "upper_mark_eV": -1.2}}, "states_at_the_fermi_level_per_eV_per_atom": 0.054, "mean_states_per_eV_per_atom_in_ranges_from_the_fermi_level": {"−1.5 to 0 eV": 0.57, "−0.3 to 0 eV": 0.17, "0 to 0.3 eV": 0.036, "0 to 1.5 eV": 0.34}, "shares_at_the_fermi_level_percent": {"Mo 4d": 85, "Ga 4p": 12, "Ga 4s": 1, "the rest": 2}, "states_at_the_fermi_level_per_eV_per_atom_of_its_element": {"Mo 4d": 0.17, "Ga 4s": 0.001, "Ga 4p": 0.009}}, "structure": {"cell": {"a": 9.225, "b": 3.623, "c": 10.027, "beta": 99.28}, "sites": [["Mo", "2a", 0, 0, 0], ["Mo", "4i", 0.0948, 0, 0.6601], ["Ga", "4i", 0.1855, 0, 0.2797], ["Ga", "4i", 0.2723, 0, 0.911], ["Ga", "4i", 0.3683, 0, 0.5415], ["Ga", "4i", 0.4619, 0, 0.1782]], "relaxed_in": "r²SCAN", "starting_structure": "a calculated one from the Alexandria database"}, "ground_state": {"method": "r²SCAN", "program": "our DFT code", "energy_above_hull_meV_per_atom": 31, "magnetic_order": "none"}, "notes_on_the_results": {"notes": ["Within 1.5 eV of the Fermi level the density of states, per eV and atom and averaged over about 0.1 eV, is highest (0.85) at −1.10 eV. Within 1.5 eV of the Fermi level it is lowest (0.033) at +0.10 eV."]}, "run_times": {"this_property": ["Our DFT code, r²SCAN single point with density of states (11 atoms, 484 k-points, 2,800-point k-mesh for the density of states): 51 s on 16 vCPUs (AMD EPYC)."]}}